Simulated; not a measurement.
{"formula": "CaYRh2", "space_group": "P4/mmm", "property": "plasma frequency and Fermi velocity", "method": {"name": "r²SCAN", "program": "The DFT code and BoltzTraP2 26.3.1", "known_error": "In our tests on 28 metals, its plasma frequencies missed the measured ones by 13% in the median and were mostly too high, most of all in the magnets Fe and FeSn, at 1.7 and 2.6 times the measured."}, "notes": ["BoltzTraP2 interpolated the bands from 612 irreducible k-points. The sums over the Fermi surface are at 300 K, without spin–orbit coupling. The plasma frequency is Drude's, unscreened. All electrons are taken to have one mean free path λ, which isn't calculated. Correlations that make electrons heavier are left out."], "caution": "The crystal's structure or ground state is in some doubt; see the notes after the results.", "values": {"plasma_frequency_eV": 5.92, "rms_fermi_velocity_1e5_m_per_s": 8.57, "resistivity_times_mean_free_path_1e-16_ohm_m2": 12.3, "lowest_plasma_frequency_eV": 5.87, "highest_plasma_frequency_eV": 5.94, "resistivity_times_mean_free_path_along_best_axis_1e-16_ohm_m2": 12.2, "resistivity_times_mean_free_path_along_worst_axis_1e-16_ohm_m2": 12.4}, "structure": {"cell": {"a": 4.794, "c": 3.411}, "sites": [["Ca", "1a", 0, 0, 0], ["Y", "1c", 0.5, 0.5, 0], ["Rh", "2e", 0, 0.5, 0.5]], "relaxed_in": "r²SCAN", "starting_structure": "a calculated one from the Alexandria database"}, "ground_state": {"method": "r²SCAN", "program": "dft", "energy_above_hull_meV_per_atom": 40, "magnetic_order": "none"}, "notes_on_the_results": {"notes": ["The plasma frequency is 5.94 eV in the ab plane and 5.87 along c, with a root mean square of 5.92. On their own k-mesh, these sums have 0.36 states per eV and atom at the Fermi level.", "The resistivity times λ is 12.4 × 10⁻¹⁶ Ω m² in the ab plane and 12.2 along c, with a harmonic mean of 12.3.", "The remaining notes are on the crystal's structure and ground state.", "Another structure of this formula, one from Alexandria in space group P4/mmm too but with its atoms arranged differently, lies 21 meV per atom below the crystal."]}, "run_times": {"this_property": ["r²SCAN single point with band energies, 5 runs (4 atoms, 512 k-points): from 11 s (bands at 100 k-points) to 25 s (bands at 320 k-points) on 4 vCPUs, summing to 96 s.", "BoltzTraP2, band interpolation and Boltzmann transport, 3 runs (4 atoms, 6 bands): from 11 s (100 irreducible k-points) to 14 s (250 irreducible k-points) on 4 vCPUs (AMD EPYC), summing to 38 s.", "Together these used 8.9 vCPU-minutes."]}}